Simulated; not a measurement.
{"formula": "Ti2FeNiIr2In2", "space_group": "P-4m2", "property": "magnetic moments under pressure", "method": {"name": "r²SCAN, from cells of slightly less and more volume with the shape and atoms relaxed, at 0 K", "program": "dft", "known_error": "In our tests of r²SCAN on three strongly magnetic metals, the net moment's fall with pressure was within 12% of the measured one in two of them, but three times too small in YFe₂, and in 29 crystals whose d ln m/d ln V was 1 or more, another meta-GGA found no magnetic order in half, and typically differed by a factor of two in the rest."}, "notes": ["The values leave out spin–orbit coupling.", "The remaining notes are on the crystal's structure and ground state.", "r²SCAN puts the magnetic metals Cr, Fe and Co too low in energy beside many of their compounds, so one that has been made can seem unstable, most of all where that element is among its competing phases.", "r²SCAN can give a metal moments that are too large, or that the real one lacks, and can choose the wrong order."], "structure": {"cell": {"a": 4.4, "c": 6.258}, "sites": [["Ti", "2g", 0, 0.5, 0.2455], ["Fe", "1a", 0, 0, 0], ["Ni", "1c", 0.5, 0.5, 0.5], ["Ir", "1b", 0.5, 0.5, 0], ["Ir", "1d", 0, 0, 0.5], ["In", "2g", 0, 0.5, 0.7471]], "relaxed_in": "r²SCAN", "starting_structure": "a calculated one from the Open Quantum Materials Database"}, "values": {"log_moment_slope_with_log_volume": 1.75, "hydrostatic_bulk_modulus_GPa": 182}, "ground_state": {"method": "r²SCAN", "program": "dft", "energy_above_hull_meV_per_atom": 106, "magnetic_order": "antiferromagnetic"}, "notes_on_the_results": {"notes": ["With 2% less and more volume (steps of 0.02 in ln V), and the shape and atoms relaxed, in the same magnetic order, the pressure changes by +3.79 and −3.47 GPa, which is a bulk modulus of 182 GPa. Each 1% of volume changes a by 0.34% and c by 0.32%.", "The integral of the spin density's size, which is 0.41 μB per atom, changes by −3.61% when squeezed and by +3.38% when stretched, so d ln m/d ln V is 1.75."]}, "run_times": {"this_property": ["r²SCAN relaxation in a fixed cell, 7 runs (16 atoms, 360 k-points, spin-polarised): from 46 s (1 step) to 2.6 min (3 steps) on 16 vCPUs, summing to 10 min."]}}